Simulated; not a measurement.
{"formula": "Hf3Zr3AlSb2", "space_group": "P-62m", "property": "optical response and colour of a metal", "method": {"name": "r²SCAN", "program": "dft", "known_error": "In our tests on 21 metals, its reflectance near 633 nm missed the measured one by 4 percentage points in the median, but by 19 to 28 in copper, TiN and AuAl₂, and in an earlier test by 38 in VN."}, "notes": ["The spectrum is that of independent particles, without local fields or spin–orbit coupling. The free electrons' damping isn't calculated, but taken as 0.1 eV. The transitions between bands are smeared by 0.1 eV, and their lifetimes, which would smooth peaks and dips, are left out.", "A reflectance is a flat surface's at normal incidence, and the colour is that of its mirror reflection in daylight. They and ε are means over polarisations. The film is free-standing and has that mean ε, and the sunlight is AM1.5G. The sphere is far smaller than the wavelength, and a value for a range is a mean over photon energy.", "The lowest plasmon is taken as the first energy at which ε₁ rises through zero with an ε₂ under 2, or under 5 if that zero is sharp. The strongest peak of energy loss can lie far higher. Over 8 eV ε₁ often grazes zero, so the plasmon can be many eV wide, and another zero could have counted. Its energy hasn't been tested against measurement."], "structure": {"cell": {"a": 7.532, "c": 3.993}, "sites": [["Hf", "3f", 0.2405, 0, 0], ["Zr", "3g", 0.5987, 0, 0.5], ["Al", "1b", 0, 0, 0.5], ["Sb", "2c", "1/3", "2/3", 0]], "relaxed_in": "r²SCAN", "starting_structure": "a calculated one from the Open Quantum Materials Database"}, "values": {"unscreened_plasma_energy_of_free_electrons_eV": 1.86, "least_unscreened_plasma_energy_over_polarisations_eV": 1.26, "polarisation_of_plasmon_and_onset": "along c", "lowest_plasmon_eV": 16.97, "interband_onset_eV": null, "reflectance_percent": {"450 nm": 42, "550 nm": 55, "633 nm": 57, "650 nm": 58}, "permittivity_at_633_nm": {"ε1": -0.41, "ε2": 23}, "interband_ε2": {"0.5 eV": 30, "0.75 eV": 35, "1 eV": 33, "1.25 eV": 31, "1.5 eV": 29, "2 eV": 22, "3 eV": 14, "5 eV": 8.5}, "plasmonic_quality_−ε1/ε2_at_633_nm": 0.02, "colour_CIELAB": {"L*": 78, "a*": -1, "b*": 11, "C*": 11}, "sunlight_absorbed_by_an_opaque_piece_percent": 46, "daylight_through_a_10_nm_film_percent": 24, "width_of_hyperbolic_range_eV": 0.0, "absorption_of_a_small_sphere_in_water_um2_per_um3": {"400 to 700 nm": 15, "700 to 1350 nm": 3.7}, "mean_interband_ε2_from_800_to_2500_nm": 31}, "ground_state": {"method": "r²SCAN", "program": "dft", "energy_above_hull_meV_per_atom": 0, "magnetic_order": "none"}, "notes_on_the_results": {"notes": ["The free electrons' plasma energy is 1.86 eV (1.3 across c and 2.7 along c). The plasmon is given for light polarised along c, where the crystal conducts best. That polarisation's ε₁ first rises through zero at 0.43 eV, but with an ε₂ of 34 that is too damped to count as a plasmon. The lowest zero that is sharp, or has little loss, is the plasmon at 16.97 eV.", "Up to 8 eV, the mean ε₂ of the transitions between bands has local peaks of 35 at 0.8 eV, 15 at 4.0 eV and 10 at 7.3 eV. For light polarised along c, the ε₂ of the transitions between bands is already over 1 at 0.3 eV, the lowest energy that is looked at, so no onset is given. A clear window, in which it stays under 1 just above the plasmon, is looked for only where the plasmon lies under 5 eV.", "At 633 nm, by axis, ε is −1.8 + 23i across c and 2.4 + 24i along c. Depending on the polarisation, it reflects 58% across c and 55% along c, a contrast of 3 points.", "The absorption of a small sphere of it in water has no strong, clear peak between 0.5 and 5 eV, but rises to 55 μm² per μm³ by 5 eV. The sphere's plasmon needs ε₁ near −3.5 and a small ε₂.", "From 5.16 eV to 5.60 eV, ε₁ is negative for one polarisation and positive for another, and that is the widest of several such stretches. But to count as hyperbolic it has to be larger in size than ε₂ in both, and no such range is 0.05 eV wide. Within that stretch it comes nearest at 5.52 eV, where ε is 0.69 + 6.6i across c and −0.73 + 6.3i along c."]}, "run_times": {"this_property": ["r²SCAN single point with independent-particle optics (9 atoms, 396 k-points, 161 bands, k·p interpolation between the k-points): 2.0 min on 4 vCPUs (AMD EPYC)."]}}